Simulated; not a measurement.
{"material": "amorphous Al₀.₅Si₀.₅N₁.₁₇ on monolayer MoTe₂", "family": "amorphous insulators on monolayer channels", "design": {"channel": "MoTe2", "host": "Al", "guest": "Si", "share": 0.5, "nitrogen": 1}, "what": "one cell of amorphous Al₀.₅Si₀.₅N₁.₁₇", "formula": "Al30N70Si30", "method": "Quenched from the melt with the learned potential PET-MAD, which also gave the vibrations, and relaxed with its cell in r²SCAN (our DFT code). The gap with vibrations is from one snapshot, so its difference from the gap at rest is noisy. A gap is at Γ. It passes over one filled level for every 20 anions, and up to as many empty ones that are spread over fewer than ten atoms. The optical permittivity is from r²SCAN in VASP.", "check_against_measurements": {"summary": "This method failed its check, against 20 barriers for holes by photoemission on MoS₂ and WS₂ of one or more layers. A change of insulator was 1.31 eV off (root mean square), where 0.5 was allowed and predicting no change gives 1.28. The values were 1.0 eV off, and the worst, one each of TiO₂ and ZnO, 2.5 eV. Three changes of channel on silica were 0.95 eV off, against 0.57. Six conduction edges by internal photoemission were from 0.4 eV too low to 1.4 eV too high. These figures are from before hydrogen was tethered to the anions in the melt. The channel's gap, which the barrier for electrons subtracts, is unchecked, as are the density, the permittivity and the bonds.", "properties": {}}, "caveats": ["By our own rule, a cell is partly crystallised if its cations' strongest Bragg peak is over half a perfect crystal's. Glassy ones have 0.15 to 0.4 of it, and some lie between.", "The hybrid's gaps of these glasses can miss those of real films by about 2 eV either way. Silica's is 9.9 eV against a measured 8.9 (Afanas'ev and Stesmans, 2000)."], "quench_ps": 13.8, "partly_crystallised": false, "density_g_cm3": 2.871, "optical_permittivity_zz": 4.128, "gap_ev": {"r2scan": 2.538, "hse06": 3.39, "dielectric_dependent_pbe0": 4.073, "dielectric_dependent_pbe0_with_vibrations": 3.972}, "cations": {"Al": {"anions_around": 4.033, "median_bond_angstrom": 1.892}, "Si": {"anions_around": 3.967, "median_bond_angstrom": 1.742}}, "largest_force_left_ev_angstrom": 0.034, "structure_from_learned_potential": {"lattice_angstrom": [[11.539, 0.0, 0.0], [0.0, 11.539, 0.0], [0.0, 0.0, 11.539]], "sites_fractional": [["Al", 0.6334, 0.6064, 0.3726], ["Al", 0.607, 0.7103, 0.014], ["Si", 0.5184, 0.8207, 0.8247], ["N", 0.1305, 0.5179, 0.1876], ["N", 0.5126, 0.6034, 0.0795], ["Al", 0.976, 0.28, 0.3803], ["Al", 0.9911, 0.2202, 0.7931], ["Al", 0.2436, 0.509, 0.8123], ["N", 0.4924, 0.6812, 0.3531], ["N", 0.5538, 0.7182, 0.7185], ["Si", 0.8862, 0.4485, 0.5596], ["Al", 0.0761, 0.5821, 0.6777], ["Si", 0.5029, 0.3039, 0.7429], ["N", 0.6186, 0.2178, 0.79], ["N", 0.9795, 0.6171, 0.0024], ["N", 0.3748, 0.2267, 0.7695], ["N", 0.7578, 0.7121, 0.3377], ["Si", 0.2171, 0.2098, 0.398], ["Si", 0.0739, 0.0899, 0.2163], ["N", 0.751, 0.7012, 0.0684], ["Al", 0.6377, 0.4125, 0.5377], ["N", 0.0015, 0.3554, 0.5265], ["N", 0.6599, 0.2988, 0.421], ["N", 0.0062, 0.7068, 0.3512], ["N", 0.75, 0.9616, 0.7601], ["Al", 0.6726, 0.8477, 0.3622], ["Si", 0.3881, 0.6842, 0.0329], ["N", 0.1533, 0.8805, 0.9048], ["Si", 0.201, 0.6453, 0.1776], ["Si", 0.5898, 0.1868, 0.489], ["N", 0.2471, 0.9985, 0.7068], ["N", 0.444, 0.7047, 0.8953], ["N", 0.4877, 0.9677, 0.7964], ["Al", 0.1438, 0.7087, 0.4279], ["Si", 0.366, 0.333, 0.2348], ["N", 0.2896, 0.2906, 0.1233], ["Si", 0.1203, 0.3339, 0.6155], ["N", 0.2995, 0.9145, 0.3061], ["N", 0.6796, 0.1725, 0.2176], ["Al", 0.7609, 0.9109, 0.1299], ["Al", 0.9195, 0.282, 0.1089], ["N", 0.6652, 0.4979, 0.2632], ["Si", 0.8884, 0.0941, 0.0034], ["Al", 0.3763, 0.3407, 0.4982], ["N", 0.0172, 0.3921, 0.0558], ["N", 0.9539, 0.3667, 0.8167], ["N", 0.3504, 0.5757, 0.7135], ["Al", 0.745, 0.2328, 0.6916], ["Al", 0.7216, 0.9433, 0.593], ["Al", 0.3934, 0.7806, 0.2797], ["N", 0.0168, 0.8947, 0.7012], ["Al", 0.3602, 0.0596, 0.8043], ["Si", 0.2505, 0.886, 0.1576], ["Al", 0.5831, 0.7102, 0.5677], ["N", 0.2483, 0.0727, 0.4533], ["Al", 0.185, 0.4012, 0.0743], ["N", 0.9999, 0.081, 0.8933], ["N", 0.692, 0.1136, 0.5788], ["Si", 0.9864, 0.8698, 0.555], ["N", 0.6255, 0.8356, 0.9249], ["N", 0.8034, 0.9731, 0.9909], ["N", 0.8112, 0.2219, 0.002], ["N", 0.1219, 0.8613, 0.4925], ["Si", 0.5751, 0.071, 0.2489], ["N", 0.8512, 0.5198, 0.432], ["Al", 0.6231, 0.4556, 0.9292], ["N", 0.2275, 0.2727, 0.5317], ["Al", 0.3828, 0.0643, 0.3405], ["Al", 0.9104, 0.0075, 0.7448], ["N", 0.3519, 0.4953, 0.477], ["Si", 0.8368, 0.6459, 0.9553], ["Al", 0.6164, 0.0584, 0.7834], ["N", 0.9685, 0.1283, 0.1261], ["N", 0.6175, 0.5655, 0.5233], ["N", 0.8831, 0.5634, 0.2015], ["Si", 0.2429, 0.2541, 0.8379], ["N", 0.2552, 0.1223, 0.9245], ["N", 0.511, 0.2992, 0.5836], ["N", 0.8426, 0.7533, 0.8467], ["N", 0.875, 0.9699, 0.5419], ["Si", 0.3868, 0.5705, 0.3545], ["N", 0.1664, 0.64, 0.5615], ["N", 0.7592, 0.5309, 0.8954], ["N", 0.5301, 0.0862, 0.3971], ["N", 0.6422, 0.9353, 0.2353], ["N", 0.863, 0.1732, 0.41], ["Si", 0.2737, 0.5477, 0.5916], ["Al", 0.0384, 0.463, 0.9051], ["N", 0.8594, 0.335, 0.2616], ["N", 0.0659, 0.9763, 0.3049], ["Si", 0.8241, 0.7016, 0.1972], ["Si", 0.4757, 0.6013, 0.7763], ["Si", 0.7567, 0.2384, 0.3269], ["N", 0.1171, 0.6051, 0.8304], ["N", 0.7675, 0.3823, 0.637], ["N", 0.4289, 0.463, 0.2491], ["Si", 0.1784, 0.9527, 0.3968], ["Si", 0.8474, 0.1125, 0.5388], ["N", 0.8818, 0.8351, 0.1866], ["N", 0.916, 0.5505, 0.6705], ["N", 0.5942, 0.3791, 0.0639], ["N", 0.8909, 0.1569, 0.6813], ["N", 0.2093, 0.3826, 0.9077], ["Si", 0.8852, 0.6723, 0.425], ["N", 0.1374, 0.2229, 0.7247], ["Si", 0.7603, 0.8751, 0.8844], ["Si", 0.5567, 0.4848, 0.1633], ["Al", 0.8658, 0.6989, 0.6996], ["Al", 0.018, 0.8315, 0.2515], ["N", 0.5265, 0.4515, 0.8018], ["N", 0.1806, 0.4521, 0.6696], ["Si", 0.1469, 0.9124, 0.7604], ["N", 0.1392, 0.7836, 0.1512], ["N", 0.6325, 0.8478, 0.512], ["Al", 0.1208, 0.7082, 0.9577], ["N", 0.898, 0.7478, 0.5545], ["Al", 0.3188, 0.1373, 0.086], ["Al", 0.8326, 0.4531, 0.7751], ["Si", 0.1391, 0.0237, 0.959], ["Al", 0.2269, 0.1259, 0.6142], ["N", 0.273, 0.6639, 0.3109], ["N", 0.3533, 0.2577, 0.3568], ["N", 0.3771, 0.8096, 0.1189], ["N", 0.1889, 0.0253, 0.1103], ["N", 0.4393, 0.0914, 0.1835], ["Al", 0.6809, 0.2509, 0.0808], ["N", 0.1043, 0.2136, 0.3057], ["Si", 0.8092, 0.4741, 0.2894], ["N", 0.2549, 0.6233, 0.0345], ["Si", 0.999, 0.5258, 0.1229]]}, "structure_after_r2scan": {"lattice_angstrom": [[11.607, 0.192, 0.021], [0.192, 11.3, -0.309], [0.021, -0.309, 11.619]], "sites_fractional": [["Al", 0.6299, 0.6043, 0.3687], ["Al", 0.6184, 0.6903, 0.9904], ["Si", 0.5224, 0.8221, 0.8292], ["N", 0.1309, 0.5218, 0.1769], ["N", 0.5228, 0.5857, 0.0661], ["Al", 0.9761, 0.2818, 0.3843], ["Al", 0.9845, 0.2288, 0.7982], ["Al", 0.2428, 0.5203, 0.8232], ["N", 0.4879, 0.6697, 0.3414], ["N", 0.5468, 0.7198, 0.7158], ["Si", 0.884, 0.4562, 0.5639], ["Al", 0.0761, 0.5796, 0.6829], ["Si", 0.4972, 0.303, 0.7414], ["N", 0.6146, 0.2195, 0.7893], ["N", 0.9754, 0.6146, 0.0065], ["N", 0.3692, 0.2232, 0.7645], ["N", 0.753, 0.7117, 0.3395], ["Si", 0.2141, 0.2111, 0.4036], ["Si", 0.0791, 0.089, 0.2151], ["N", 0.7489, 0.7188, 0.0746], ["Al", 0.6364, 0.417, 0.5398], ["N", 0.0013, 0.3579, 0.5325], ["N", 0.6608, 0.2989, 0.4219], ["N", 0.0036, 0.7056, 0.3495], ["N", 0.7523, 0.9629, 0.7599], ["Al", 0.6667, 0.8546, 0.3608], ["Si", 0.3981, 0.6767, 0.0306], ["N", 0.1547, 0.8778, 0.9011], ["Si", 0.207, 0.6421, 0.1682], ["Si", 0.594, 0.1893, 0.49], ["N", 0.2397, 0.9915, 0.705], ["N", 0.4569, 0.7035, 0.8992], ["N", 0.487, 0.9701, 0.8046], ["Al", 0.1418, 0.6976, 0.4246], ["Si", 0.3864, 0.2935, 0.2257], ["N", 0.2844, 0.2855, 0.1255], ["Si", 0.1188, 0.3368, 0.6213], ["N", 0.3025, 0.919, 0.3008], ["N", 0.6871, 0.1678, 0.2177], ["Al", 0.7534, 0.8956, 0.122], ["Al", 0.9227, 0.2801, 0.1107], ["N", 0.668, 0.4896, 0.2586], ["Si", 0.8924, 0.0885, 0.0037], ["Al", 0.3745, 0.3392, 0.4974], ["N", 0.0173, 0.3849, 0.0548], ["N", 0.9439, 0.3809, 0.82], ["N", 0.343, 0.5873, 0.7188], ["Al", 0.7418, 0.241, 0.6964], ["Al", 0.7295, 0.9467, 0.5924], ["Al", 0.3917, 0.7747, 0.2781], ["N", 0.0147, 0.8749, 0.7005], ["Al", 0.3542, 0.056, 0.8004], ["Si", 0.2519, 0.8837, 0.1546], ["Al", 0.5936, 0.7175, 0.5722], ["N", 0.2446, 0.0711, 0.4587], ["Al", 0.1817, 0.3926, 0.076], ["N", 0.9997, 0.0796, 0.8889], ["N", 0.698, 0.1189, 0.5752], ["Si", 0.9903, 0.8654, 0.5482], ["N", 0.632, 0.8338, 0.9231], ["N", 0.8041, 0.9719, 0.9957], ["N", 0.817, 0.2207, 0.0027], ["N", 0.1254, 0.8595, 0.4863], ["Si", 0.5792, 0.0752, 0.2498], ["N", 0.8538, 0.5191, 0.4318], ["Al", 0.6031, 0.4584, 0.9387], ["N", 0.2284, 0.2757, 0.5377], ["Al", 0.3829, 0.0717, 0.348], ["Al", 0.9118, 0.0094, 0.7396], ["N", 0.3496, 0.4967, 0.4767], ["Si", 0.837, 0.6546, 0.9606], ["Al", 0.6148, 0.0588, 0.792], ["N", 0.9767, 0.1232, 0.1227], ["N", 0.6164, 0.5698, 0.5173], ["N", 0.8786, 0.5598, 0.2004], ["Si", 0.2378, 0.2573, 0.8354], ["N", 0.2492, 0.124, 0.92], ["N", 0.5097, 0.2996, 0.5839], ["N", 0.8517, 0.7563, 0.8536], ["N", 0.8849, 0.9754, 0.5474], ["Si", 0.3861, 0.5586, 0.3494], ["N", 0.1563, 0.6372, 0.5623], ["N", 0.7358, 0.5507, 0.903], ["N", 0.5326, 0.0879, 0.3958], ["N", 0.6324, 0.9314, 0.2298], ["N", 0.8673, 0.1748, 0.4138], ["Si", 0.2707, 0.5511, 0.5954], ["Al", 0.0377, 0.4695, 0.9081], ["N", 0.8639, 0.329, 0.264], ["N", 0.0721, 0.976, 0.3006], ["Si", 0.8217, 0.7038, 0.2029], ["Si", 0.4732, 0.6032, 0.7722], ["Si", 0.7617, 0.2363, 0.3282], ["N", 0.1102, 0.6148, 0.8345], ["N", 0.7645, 0.3923, 0.6399], ["N", 0.4358, 0.4394, 0.2488], ["Si", 0.18, 0.9512, 0.3945], ["Si", 0.8497, 0.1194, 0.5413], ["N", 0.8761, 0.8409, 0.2004], ["N", 0.9152, 0.562, 0.6746], ["N", 0.5892, 0.3618, 0.0586], ["N", 0.8878, 0.1632, 0.6869], ["N", 0.2049, 0.389, 0.9097], ["Si", 0.8829, 0.6729, 0.4228], ["N", 0.1312, 0.2253, 0.7262], ["Si", 0.7626, 0.8784, 0.8833], ["Si", 0.5568, 0.471, 0.1637], ["Al", 0.8966, 0.7251, 0.7049], ["Al", 0.0162, 0.83, 0.2516], ["N", 0.5186, 0.4518, 0.8015], ["N", 0.1852, 0.454, 0.677], ["Si", 0.1475, 0.8987, 0.7565], ["N", 0.1397, 0.782, 0.1426], ["N", 0.6331, 0.8555, 0.5128], ["Al", 0.1209, 0.7165, 0.9648], ["N", 0.8945, 0.7516, 0.5511], ["Al", 0.3149, 0.1353, 0.0759], ["Al", 0.8235, 0.4735, 0.7777], ["Si", 0.1379, 0.0255, 0.9541], ["Al", 0.2263, 0.1246, 0.6166], ["N", 0.271, 0.6595, 0.3062], ["N", 0.3478, 0.2488, 0.3589], ["N", 0.3798, 0.8041, 0.1203], ["N", 0.1954, 0.0226, 0.105], ["N", 0.4446, 0.1285, 0.1845], ["Al", 0.686, 0.2411, 0.0811], ["N", 0.1052, 0.2142, 0.3091], ["Si", 0.8102, 0.4719, 0.2891], ["N", 0.2653, 0.6194, 0.0254], ["Si", 0.9969, 0.5237, 0.1225]]}, "run_times": ["r²SCAN and HSE06 on the channel in our DFT code, 2 runs (3 to 12 atoms): 17 to 235 s each on 16 vCPUs (AMD EPYC, Intel Xeon).", "melt, quench and vibrations of the glass with PET-MAD, 6 runs (130 atoms): 1,259 to 3,785 s each on 4 vCPUs (AMD EPYC, Intel Xeon).", "r²SCAN relaxation of the glass in our DFT code, 5 runs (130 atoms): 117 to 394 s each on 16 vCPUs (AMD EPYC, Intel Xeon).", "levels of the glass in our DFT code, once with HSE06 and twice with dielectric-dependent PBE0, 5 runs (130 atoms): 137 to 277 s each on 16 vCPUs (AMD EPYC, Intel Xeon).", "r²SCAN relaxation of the glass in our DFT code, with no result: 255 s on 16 vCPUs (Intel Xeon).", "melt and quench of the film with PET-MAD, 16 runs (197 atoms): 2,802 to 4,890 s each on 4 vCPUs (AMD EPYC).", "relaxation of the sheet on the film with PET-MAD and D3, 16 runs (233 atoms): 451 to 1,094 s each on 4 vCPUs (AMD EPYC).", "r²SCAN+rVV10 relaxation of the stack in our DFT code, 16 runs (233 atoms): 116 to 344 s each on 16 vCPUs (AMD EPYC, Intel Xeon)."]}